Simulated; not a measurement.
{"formula": "PrRuO3", "space_group": "Pnma", "property": "Mössbauer parameters", "of": {"nucleus": "99Ru"}, "method": {"name": "r²SCAN", "program": "our DFT code", "known_error": "In our tests its isomer shifts missed 11 measured ones by 0.06 mm/s on average, of a range of 1.9."}, "notes": ["The parameters are for atoms at rest. Velocities are for the γ ray of 89.4 keV. The coupling is eQVzz, for the excited level's tabulated quadrupole moment Q of +231 mb (Stone, IAEA, INDC(NDS)-0833, 2021).", "The hyperfine field rests on the calculated magnetic order, leaves out its orbital and dipolar parts, which can be as large, and isn't given as a value. In our tests on two oxides, with parallel spins, it was 0.9 and 2.9 times the measured one.", "The isomer shift is against Ru metal, from the density at the nucleus by a straight line that is fitted to the measured shifts of 11 sites. Four of those are complex ions, which we calculated in salts of our own choice. We haven't compared this nucleus's calculated couplings with measured ones. Any hyperfine field from the 4f moments of Pr is left out.", "The gradients are those of the magnetic state, whose order, uneven filling of the orbitals or slight distortion can give a site a gradient or an asymmetry that the structure's symmetry forbids.", "The gradient at Ru depends on how its open d shell is filled, which spin–orbit coupling, left out here, can change. In our tests on four salts of Fe with nearly degenerate d orbitals, the splittings were mostly 1.6 to 3 times too large.", "The remaining notes are on the crystal's structure and ground state.", "Pr is calculated as trivalent, with its 4f electrons held in the core, so their moment and levels are left out. Its PAW file is pslibrary's, regenerated with an added f projector that was set by agreement with VASP.", "Pr's filled 4f level can really lie above the anions' bands, and narrow the gap greatly.", "r²SCAN can choose the wrong magnetic order, or give one to a crystal that really has none."], "caution": "The crystal's structure or ground state is in some doubt; see the notes after the results.", "values": {"sites": {"Ru": {"isomer_shift_mm_per_s": -0.62, "quadrupole_coupling_mm_per_s": -0.96, "Vzz_1e21_V_per_m2": -12.4, "asymmetry": 0.59, "Vzz_axis": "at 88° to its shortest bond (to O)", "contact_hyperfine_field_T": null}}}, "structure": {"cell": {"a": 6.017, "b": 7.743, "c": 5.332}, "sites": [["Pr", "4c", 0.0731, 0.25, 0.4723], ["Ru", "4a", 0, 0, 0], ["O", "4c", 0.4589, 0.25, 0.6011], ["O", "8d", 0.1953, 0.5472, 0.688]], "relaxed_in": "r²SCAN", "starting_structure": "a calculated one from the Materials Project"}, "ground_state": {"method": "r²SCAN", "program": "our DFT code", "energy_above_hull_meV_per_atom": 49, "magnetic_order_without_4f_moments": "antiferromagnetic"}, "notes_on_the_results": {"notes": ["At Ru the calculation gives a contact hyperfine field of size 17.8 T.", "By Löwdin's projections, Ru's d orbitals hold 6.56 electrons, and dxy + dx²−y² − (dxz + dyz)/2 − dz² is −0.55, with z along the axis of Vzz. These counts move charge from anions to cations, so they compare only between sites with like neighbours, and to about 0.03 electron. A positive imbalance makes Vzz more positive, but uneven p orbitals, which aren't counted, often outweigh it.", "The remaining notes are on the crystal's structure and ground state.", "Against the structure on which the magnetic orders were first compared, the lowest one's relaxation shifts atoms by up to 0.06 Å.", "Without a U, the gap in r²SCAN of a compound with moments on an open d shell can be several times too narrow.", "The ground state leaves out spin–orbit coupling, which is strong on Ru, and can change or remove the moments, and with them the order and any gap."]}, "run_times": {"this_property": ["Our DFT code, r²SCAN single point with electric field gradients (20 atoms, 192 k-points, spin-polarised): 63 s on 16 vCPUs (AMD EPYC).", "Our DFT code, r²SCAN single point (20 atoms, 192 k-points, spin-polarised): 43 s on 16 vCPUs (AMD EPYC).", "Together these used 28 vCPU-minutes."]}}